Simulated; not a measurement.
{"formula": "SnWO4", "space_group": "Pnna", "property": "shifts of the vibrations at Γ with pressure", "method": {"name": "harmonic modes at Γ, from force constants by perturbation theory in r²SCAN, in cells with 2% less and more volume, with the shape and atoms relaxed", "program": "The DFT code, with our own scripts for the modes and their slopes", "known_error": "In our tests on 14 insulators without moments, half of 62 measured slopes, all under 10 cm⁻¹ per GPa, were met within 0.4, and nine in ten within 1.1."}, "notes": ["A Grüneisen parameter is −d ln ν/d ln V, and a slope is that times the frequency over the bulk modulus, both at zero pressure and 0 K.", "A line whose frequency is imaginary or zero is given no shift.", "In our tests, two codes' Grüneisen parameters differed by up to 0.15 for lines above 170 cm⁻¹, and mostly by up to 0.4 for those from 90 to 150, and none under 90 was compared. For a line near 90 cm⁻¹ that pressure softens fast, they were −5.9 and −4.4.", "Polar modes are taken at their transverse frequencies.", "A negative frequency is an imaginary one.", "The values leave out spin–orbit coupling.", "The remaining notes are on the crystal's structure and ground state.", "The gap in r²SCAN is typically 20 to 30% too narrow, by our tests."], "caution": "Some of these results are doubtful; see the notes after them.", "structure": {"cell": {"a": 5.629, "b": 11.713, "c": 5.018}, "sites": [["Sn", "4c", 0.25, 0, 0.2132], ["W", "4d", 0.6616, 0.25, 0.25], ["O", "8e", 0.0965, 0.1049, 0.8988], ["O", "8e", 0.1311, 0.7036, 0.999]], "relaxed_in": "r²SCAN", "starting_structure": "a measured one from the Crystallography Open Database"}, "values": {"highest_mode_slope_cm-1_per_GPa": 4.0, "highest_mode_gruneisen_parameter": 0.33, "least_gruneisen_parameter_of_modes_from_50_cm-1": -9.4, "modes": [{"frequency_cm-1": -11, "symmetry": "B2u", "allowed_in": "infrared", "gruneisen_parameter": null, "slope_cm-1_per_GPa": null, "kinetic_energy_and_motion": "Sn 86%"}, {"frequency_cm-1": 51, "symmetry": "B2g", "allowed_in": "Raman", "gruneisen_parameter": 5.8, "slope_cm-1_per_GPa": 3.6, "kinetic_energy_and_motion": "Sn 53%, W 29%, O 18%"}, {"frequency_cm-1": 54, "symmetry": "B2u", "allowed_in": "infrared", "gruneisen_parameter": -9.4, "slope_cm-1_per_GPa": -6.2, "kinetic_energy_and_motion": "O 85%"}, {"frequency_cm-1": 63, "symmetry": "Ag", "allowed_in": "Raman", "gruneisen_parameter": 0.0, "slope_cm-1_per_GPa": 0.0, "kinetic_energy_and_motion": "W 82%, O 18%"}, {"frequency_cm-1": 75, "symmetry": "B3u", "allowed_in": "infrared", "gruneisen_parameter": 1.6, "slope_cm-1_per_GPa": 1.5, "kinetic_energy_and_motion": "Sn 67%, W 27%"}, {"frequency_cm-1": 76, "symmetry": "B1g", "allowed_in": "Raman", "gruneisen_parameter": -6.4, "slope_cm-1_per_GPa": -5.9, "kinetic_energy_and_motion": "O 92%"}, {"frequency_cm-1": 76, "symmetry": "B2g", "allowed_in": "Raman", "gruneisen_parameter": 1.5, "slope_cm-1_per_GPa": 1.4, "kinetic_energy_and_motion": "Sn 47%, W 46%"}, {"frequency_cm-1": 82, "symmetry": "B3g", "allowed_in": "Raman", "gruneisen_parameter": 2.5, "slope_cm-1_per_GPa": 2.5, "kinetic_energy_and_motion": "Sn 99%"}, {"frequency_cm-1": 103, "symmetry": "Au", "allowed_in": "neither Raman nor infrared", "gruneisen_parameter": 0.6, "slope_cm-1_per_GPa": 0.7, "kinetic_energy_and_motion": "Sn 94%"}, {"frequency_cm-1": 104, "symmetry": "B1g", "allowed_in": "Raman", "gruneisen_parameter": 1.6, "slope_cm-1_per_GPa": 2.0, "kinetic_energy_and_motion": "W 56%, Sn 26%, O 17%"}, {"frequency_cm-1": 105, "symmetry": "B2g", "allowed_in": "Raman", "gruneisen_parameter": 0.1, "slope_cm-1_per_GPa": 0.1, "kinetic_energy_and_motion": "Sn 72%, W 26%"}, {"frequency_cm-1": 107, "symmetry": "B1u", "allowed_in": "infrared", "gruneisen_parameter": 0.7, "slope_cm-1_per_GPa": 0.9, "kinetic_energy_and_motion": "Sn 57%, W 29%"}, {"frequency_cm-1": 107, "symmetry": "B2u", "allowed_in": "infrared", "gruneisen_parameter": 0.6, "slope_cm-1_per_GPa": 0.8, "kinetic_energy_and_motion": "Sn 52%, O 30%, W 18%"}, {"frequency_cm-1": 138, "symmetry": "B3g", "allowed_in": "Raman", "gruneisen_parameter": 0.7, "slope_cm-1_per_GPa": 1.1, "kinetic_energy_and_motion": "Sn 93%"}, {"frequency_cm-1": 146, "symmetry": "B1g", "allowed_in": "Raman", "gruneisen_parameter": 1.2, "slope_cm-1_per_GPa": 2.1, "kinetic_energy_and_motion": "Sn 50%, W 38%"}, {"frequency_cm-1": 151, "symmetry": "Ag", "allowed_in": "Raman", "gruneisen_parameter": 1.1, "slope_cm-1_per_GPa": 1.9, "kinetic_energy_and_motion": "Sn 91%"}, {"frequency_cm-1": 155, "symmetry": "B1u", "allowed_in": "infrared", "gruneisen_parameter": -0.7, "slope_cm-1_per_GPa": -1.3, "kinetic_energy_and_motion": "W 63%, O 36%"}, {"frequency_cm-1": 155, "symmetry": "B3u", "allowed_in": "infrared", "gruneisen_parameter": 0.5, "slope_cm-1_per_GPa": 1.0, "kinetic_energy_and_motion": "O 96%"}, {"frequency_cm-1": 161, "symmetry": "B2g", "allowed_in": "Raman", "gruneisen_parameter": 0.3, "slope_cm-1_per_GPa": 0.7, "kinetic_energy_and_motion": "O 46%, W 40%"}, {"frequency_cm-1": 163, "symmetry": "B3u", "allowed_in": "infrared", "gruneisen_parameter": 1.0, "slope_cm-1_per_GPa": 2.0, "kinetic_energy_and_motion": "Sn 95%"}, {"frequency_cm-1": 194, "symmetry": "B2u", "allowed_in": "infrared", "gruneisen_parameter": 1.91, "slope_cm-1_per_GPa": 4.5, "kinetic_energy_and_motion": "W 64%, O 30%"}, {"frequency_cm-1": 199, "symmetry": "B2g", "allowed_in": "Raman", "gruneisen_parameter": -0.3, "slope_cm-1_per_GPa": -0.7, "kinetic_energy_and_motion": "O 95%"}, {"frequency_cm-1": 205, "symmetry": "B3g", "allowed_in": "Raman", "gruneisen_parameter": 1.36, "slope_cm-1_per_GPa": 3.4, "kinetic_energy_and_motion": "W 73%, O 22%"}, {"frequency_cm-1": 206, "symmetry": "Ag", "allowed_in": "Raman", "gruneisen_parameter": 0.48, "slope_cm-1_per_GPa": 1.2, "kinetic_energy_and_motion": "O 91%"}, {"frequency_cm-1": 206, "symmetry": "Au", "allowed_in": "neither Raman nor infrared", "gruneisen_parameter": 1.33, "slope_cm-1_per_GPa": 3.4, "kinetic_energy_and_motion": "W 82%, O 18%"}, {"frequency_cm-1": 213, "symmetry": "B1g", "allowed_in": "Raman", "gruneisen_parameter": 1.46, "slope_cm-1_per_GPa": 3.8, "kinetic_energy_and_motion": "W 59%, Sn 23%, O 18%"}, {"frequency_cm-1": 222, "symmetry": "B1u", "allowed_in": "infrared", "gruneisen_parameter": 0.17, "slope_cm-1_per_GPa": 0.5, "kinetic_energy_and_motion": "O 75%, W 24%"}, {"frequency_cm-1": 252, "symmetry": "B2g", "allowed_in": "Raman", "gruneisen_parameter": 0.02, "slope_cm-1_per_GPa": 0.1, "kinetic_energy_and_motion": "O 52%, W 38%"}, {"frequency_cm-1": 269, "symmetry": "B2u", "allowed_in": "infrared", "gruneisen_parameter": 0.12, "slope_cm-1_per_GPa": 0.4, "kinetic_energy_and_motion": "O 86%"}, {"frequency_cm-1": 274, "symmetry": "B1u", "allowed_in": "infrared", "gruneisen_parameter": 0.28, "slope_cm-1_per_GPa": 0.9, "kinetic_energy_and_motion": "O 80%, W 16%"}, {"frequency_cm-1": 280, "symmetry": "B3g", "allowed_in": "Raman", "gruneisen_parameter": 0.18, "slope_cm-1_per_GPa": 0.6, "kinetic_energy_and_motion": "O 99%"}, {"frequency_cm-1": 288, "symmetry": "B3u", "allowed_in": "infrared", "gruneisen_parameter": -0.55, "slope_cm-1_per_GPa": -1.9, "kinetic_energy_and_motion": "O 84%"}, {"frequency_cm-1": 295, "symmetry": "B1g", "allowed_in": "Raman", "gruneisen_parameter": 0.15, "slope_cm-1_per_GPa": 0.5, "kinetic_energy_and_motion": "O 93%"}, {"frequency_cm-1": 305, "symmetry": "Ag", "allowed_in": "Raman", "gruneisen_parameter": -1.37, "slope_cm-1_per_GPa": -5.1, "kinetic_energy_and_motion": "O 90%"}, {"frequency_cm-1": 307, "symmetry": "B3u", "allowed_in": "infrared", "gruneisen_parameter": -1.01, "slope_cm-1_per_GPa": -3.8, "kinetic_energy_and_motion": "O 96%"}, {"frequency_cm-1": 312, "symmetry": "B2u", "allowed_in": "infrared", "gruneisen_parameter": 0.41, "slope_cm-1_per_GPa": 1.6, "kinetic_energy_and_motion": "O 82%"}, {"frequency_cm-1": 318, "symmetry": "Au", "allowed_in": "neither Raman nor infrared", "gruneisen_parameter": 0.14, "slope_cm-1_per_GPa": 0.6, "kinetic_energy_and_motion": "O 96%"}, {"frequency_cm-1": 326, "symmetry": "B3g", "allowed_in": "Raman", "gruneisen_parameter": 1.55, "slope_cm-1_per_GPa": 6.2, "kinetic_energy_and_motion": "O 84%, W 15%"}, {"frequency_cm-1": 327, "symmetry": "B2g", "allowed_in": "Raman", "gruneisen_parameter": 0.46, "slope_cm-1_per_GPa": 1.8, "kinetic_energy_and_motion": "O 92%"}, {"frequency_cm-1": 349, "symmetry": "B1u", "allowed_in": "infrared", "gruneisen_parameter": -0.32, "slope_cm-1_per_GPa": -1.4, "kinetic_energy_and_motion": "O 88%"}, {"frequency_cm-1": 353, "symmetry": "Ag", "allowed_in": "Raman", "gruneisen_parameter": 0.2, "slope_cm-1_per_GPa": 0.9, "kinetic_energy_and_motion": "O 96%"}, {"frequency_cm-1": 357, "symmetry": "Au", "allowed_in": "neither Raman nor infrared", "gruneisen_parameter": 0.96, "slope_cm-1_per_GPa": 4.2, "kinetic_energy_and_motion": "O 92%"}, {"frequency_cm-1": 373, "symmetry": "B2u", "allowed_in": "infrared", "gruneisen_parameter": 0.21, "slope_cm-1_per_GPa": 0.9, "kinetic_energy_and_motion": "O 74%, W 23%"}, {"frequency_cm-1": 379, "symmetry": "B1g", "allowed_in": "Raman", "gruneisen_parameter": 0.59, "slope_cm-1_per_GPa": 2.7, "kinetic_energy_and_motion": "O 96%"}, {"frequency_cm-1": 385, "symmetry": "B3g", "allowed_in": "Raman", "gruneisen_parameter": 0.73, "slope_cm-1_per_GPa": 3.4, "kinetic_energy_and_motion": "O 99%"}, {"frequency_cm-1": 399, "symmetry": "Au", "allowed_in": "neither Raman nor infrared", "gruneisen_parameter": 0.24, "slope_cm-1_per_GPa": 1.2, "kinetic_energy_and_motion": "O 97%"}, {"frequency_cm-1": 404, "symmetry": "B1g", "allowed_in": "Raman", "gruneisen_parameter": 0.41, "slope_cm-1_per_GPa": 2.0, "kinetic_energy_and_motion": "O 91%"}, {"frequency_cm-1": 418, "symmetry": "B3u", "allowed_in": "infrared", "gruneisen_parameter": 0.64, "slope_cm-1_per_GPa": 3.3, "kinetic_energy_and_motion": "O 100%"}, {"frequency_cm-1": 418, "symmetry": "B3g", "allowed_in": "Raman", "gruneisen_parameter": 0.2, "slope_cm-1_per_GPa": 1.0, "kinetic_energy_and_motion": "O 100%"}, {"frequency_cm-1": 421, "symmetry": "Ag", "allowed_in": "Raman", "gruneisen_parameter": 0.59, "slope_cm-1_per_GPa": 3.0, "kinetic_energy_and_motion": "O 100%"}, {"frequency_cm-1": 426, "symmetry": "B2g", "allowed_in": "Raman", "gruneisen_parameter": 0.6, "slope_cm-1_per_GPa": 3.1, "kinetic_energy_and_motion": "O 99%"}, {"frequency_cm-1": 444, "symmetry": "Au", "allowed_in": "neither Raman nor infrared", "gruneisen_parameter": 0.51, "slope_cm-1_per_GPa": 2.8, "kinetic_energy_and_motion": "O 98%"}, {"frequency_cm-1": 449, "symmetry": "B1u", "allowed_in": "infrared", "gruneisen_parameter": 0.44, "slope_cm-1_per_GPa": 2.4, "kinetic_energy_and_motion": "O 99%"}, {"frequency_cm-1": 511, "symmetry": "B2u", "allowed_in": "infrared", "gruneisen_parameter": 1.07, "slope_cm-1_per_GPa": 6.7, "kinetic_energy_and_motion": "O 93%; stretches W–O"}, {"frequency_cm-1": 529, "symmetry": "B2g", "allowed_in": "Raman", "gruneisen_parameter": 1.35, "slope_cm-1_per_GPa": 8.7, "kinetic_energy_and_motion": "O 92%; stretches W–O"}, {"frequency_cm-1": 541, "symmetry": "B1u", "allowed_in": "infrared", "gruneisen_parameter": 0.82, "slope_cm-1_per_GPa": 5.4, "kinetic_energy_and_motion": "O 92%; stretches W–O"}, {"frequency_cm-1": 637, "symmetry": "B3g", "allowed_in": "Raman", "gruneisen_parameter": 0.76, "slope_cm-1_per_GPa": 5.9, "kinetic_energy_and_motion": "O 94%; stretches W–O"}, {"frequency_cm-1": 642, "symmetry": "Au", "allowed_in": "neither Raman nor infrared", "gruneisen_parameter": 0.5, "slope_cm-1_per_GPa": 3.9, "kinetic_energy_and_motion": "O 94%; stretches W–O"}, {"frequency_cm-1": 665, "symmetry": "B2g", "allowed_in": "Raman", "gruneisen_parameter": 0.01, "slope_cm-1_per_GPa": 0.1, "kinetic_energy_and_motion": "O 97%; stretches W–O"}, {"frequency_cm-1": 670, "symmetry": "B1u", "allowed_in": "infrared", "gruneisen_parameter": 0.02, "slope_cm-1_per_GPa": 0.2, "kinetic_energy_and_motion": "O 97%; stretches W–O"}, {"frequency_cm-1": 712, "symmetry": "B3u", "allowed_in": "infrared", "gruneisen_parameter": 0.07, "slope_cm-1_per_GPa": 0.6, "kinetic_energy_and_motion": "O 97%; stretches W–O"}, {"frequency_cm-1": 713, "symmetry": "Ag", "allowed_in": "Raman", "gruneisen_parameter": 0.11, "slope_cm-1_per_GPa": 0.9, "kinetic_energy_and_motion": "O 97%; stretches W–O"}, {"frequency_cm-1": 729, "symmetry": "B1g", "allowed_in": "Raman", "gruneisen_parameter": 0.55, "slope_cm-1_per_GPa": 4.8, "kinetic_energy_and_motion": "O 90%; stretches W–O"}, {"frequency_cm-1": 760, "symmetry": "B3u", "allowed_in": "infrared", "gruneisen_parameter": -0.16, "slope_cm-1_per_GPa": -1.5, "kinetic_energy_and_motion": "O 99%; stretches W–O"}, {"frequency_cm-1": 766, "symmetry": "Ag", "allowed_in": "Raman", "gruneisen_parameter": 0.0, "slope_cm-1_per_GPa": 0.0, "kinetic_energy_and_motion": "O 100%; stretches W–O"}, {"frequency_cm-1": 787, "symmetry": "B2u", "allowed_in": "infrared", "gruneisen_parameter": -0.09, "slope_cm-1_per_GPa": -0.9, "kinetic_energy_and_motion": "O 91%; stretches W–O"}, {"frequency_cm-1": 813, "symmetry": "B1g", "allowed_in": "Raman", "gruneisen_parameter": -0.03, "slope_cm-1_per_GPa": -0.3, "kinetic_energy_and_motion": "O 90%; stretches W–O"}, {"frequency_cm-1": 974, "symmetry": "B3g", "allowed_in": "Raman", "gruneisen_parameter": 0.33, "slope_cm-1_per_GPa": 4.0, "kinetic_energy_and_motion": "O 98%; stretches W–O"}, {"frequency_cm-1": 974, "symmetry": "Au", "allowed_in": "neither Raman nor infrared", "gruneisen_parameter": 0.33, "slope_cm-1_per_GPa": 4.0, "kinetic_energy_and_motion": "O 98%; stretches W–O"}], "bulk_modulus_GPa": 82, "percent_change_of_axes_for_1_percent_of_volume": {"a": 0.37, "b": 0.24, "c": 0.39}}, "measured": ["Measured: bulk modulus 73.6 GPa (synchrotron powder XRD in a diamond-anvil cell)."], "ground_state": {"method": "r²SCAN", "program": "dft", "energy_above_hull_meV_per_atom": 2, "magnetic_order": "none"}, "notes_on_the_results": {"notes": ["The lowest frequency is too near zero to tell whether the crystal would distort, since for such a vibration a real one under 60 cm⁻¹ can't be told from an imaginary one.", "Its harmonic spectrum, by frozen waves, has a mode of 10i cm⁻¹ at Γ, so the crystal may distort at 0 K, and all of this is for the undistorted structure."]}, "run_times": {"this_property": ["r²SCAN relaxation in a fixed cell, 4 runs (24 atoms, 120 k-points): from 36 s (4 steps) to 91 s (5 steps) on 4 vCPUs, summing to 3.9 min.", "r²SCAN relaxation in a fixed cell, 2 runs (24 atoms, 120 k-points): 11 s (1 step) and 18 s (4 steps) on 16 vCPUs (AMD EPYC).", "r²SCAN DFPT Γ-point phonons with their ground state, 3 runs (24 atoms, 48 k-points): 59 to 64 s each on 16 vCPUs (AMD EPYC), summing to 3.1 min.", "Together these used 72 vCPU-minutes."]}}